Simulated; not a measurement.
{"formula": "BiInSe3", "space_group": "R3m", "property": "a calculation that gave no result", "of": {"calculation": "a switching path"}, "method": {"name": "a switching path, for the crystal as relaxed in r²SCAN+rVV10", "program": "The DFT code for the ground state"}, "notes": ["The remaining notes are on the crystal's structure and ground state.", "The ground state's two gaps alone don't show whether spin–orbit coupling has inverted the bands.", "Without spin–orbit coupling, the gap in r²SCAN+rVV10 of a compound of Pb, Bi or Po can be far wider than the real one, as it is in PbTe and Bi₂Te₃.", "With spin–orbit coupling a gap in r²SCAN+rVV10 is usually too narrow, unless the bands are inverted, so it needn't be nearer the real one than the gap without."], "structure": {"cell": {"a": 4.046, "c": 28.743}, "sites": [["Bi", "3a", 0, 0, 0], ["In", "3a", 0, 0, 0.2021], ["Se", "3a", 0, 0, 0.3886], ["Se", "3a", 0, 0, 0.5968], ["Se", "3a", 0, 0, 0.8232]], "relaxed_in": "r²SCAN+rVV10", "starting_structure": "a calculated one from the Materials Project"}, "ground_state": {"method": "r²SCAN+rVV10", "program": "dft", "energy_above_hull_meV_per_atom": 4, "magnetic_order": "none"}, "notes_on_the_results": {"notes": ["The polarisation would be the change from a reference, a non-polar structure halfway to the reversed crystal, and each one that DFT was given couldn't be relaxed, or changed too far as it relaxed. The search found only far references, which take a large shear, or a shift of over 1.2 Å for some atom or 0.56 Å as a root mean square. A real crystal may well not switch by so long a route."]}, "run_times": {"this_calculation": ["The learned potential PET-OMat, screening of polarisation-switching paths (5 atoms, 2 paths): 13 s on 4 vCPUs (AMD EPYC).", "r²SCAN+rVV10 relaxation, 2 runs (5 atoms, 72 k-points): 26 s (14 steps) and 45 s (17 steps) on 4 vCPUs (AMD EPYC).", "r²SCAN+rVV10 relaxation, 4 runs (5 atoms): from 14 s (320 k-points, 5 steps) to 32 s (320 k-points, 11 steps) on 16 vCPUs (AMD EPYC), summing to 99 s.", "r²SCAN+rVV10 single point (5 atoms, 660 k-points): 15 s on 16 vCPUs (AMD EPYC).", "Together these used 36 vCPU-minutes."]}}